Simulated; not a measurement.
{"series": "The ions of GeH₄₋ₙ(NHMe)ₙ, in the gas", "what_changes": "the number of H ligands that NHMe replaces, n", "about": "These values are gathered from the members' own records, and the series may have further members that aren't given here. A pair of members is compared in the methods that have both. The methods disagree on it if two put it in opposite orders, each by more than any stated margin, and it's otherwise too close to tell if one is within that margin. Signs are counted likewise. A percentage is null where the mean size is within the margin. Agreement between methods doesn't show that they're right.", "quantities": [{"quantity": "the vertical ionisation energy, in eV", "methods_and_checks": ["Single points in PySCF, in a triple-zeta basis with diffuse functions (quadruple zeta for CCSD(T)), on ωB97X-D3(BJ) structures, with a shared spin–orbit shift and, unless the value is vertical, zero-point energy. A member may never have been made. The check that follows covers only the members that are marked as within it. On 58 measured vertical ionisation energies of main-group molecules (all closed-shell, and mostly halides, hydrides and organics), ωB97M-V is off by a mean of 0.14 eV (1.3%), which passes the limit of 3% that was set beforehand, as do its trends."], "members": [{"member": "GeH4", "note": "It's within the check.", "ωB97M-V": 12.23, "PBE0-D3(BJ)": 12.1, "r²SCAN-D4": 12.01, "B2GP-PLYP-D3(BJ)": 12.3, "CCSD(T)": 12.39}, {"member": "GeH3(NHMe)", "ωB97M-V": 8.93, "PBE0-D3(BJ)": 8.77, "r²SCAN-D4": 8.67, "B2GP-PLYP-D3(BJ)": 8.92, "CCSD(T)": 8.99}, {"member": "Ge(NHMe)4", "ωB97M-V": 8.27, "PBE0-D3(BJ)": 7.76, "r²SCAN-D4": 7.37, "B2GP-PLYP-D3(BJ)": 8.12}], "agreement": {"margin": 0.05, "all methods": {"on_each_member's_sign": {"agree": 3, "disagree": 0}, "on_each_pair's_order": {"agree": 3, "disagree": 0}}, "PBE0-D3(BJ) against ωB97M-V": {"on_each_member's_sign": {"agree": 3, "disagree": 0}, "on_each_pair's_order": {"agree": 3, "disagree": 0}, "mean_difference": -0.267, "mean_absolute_difference_as_percent_of_the_mean_size": 2.7, "mean_absolute_difference_in_changes_between_members_as_percent_of_their_mean_size": 9.6}, "r²SCAN-D4 against ωB97M-V": {"on_each_member's_sign": {"agree": 3, "disagree": 0}, "on_each_pair's_order": {"agree": 3, "disagree": 0}, "mean_difference": -0.46, "mean_absolute_difference_as_percent_of_the_mean_size": 4.7, "mean_absolute_difference_in_changes_between_members_as_percent_of_their_mean_size": 17.2}, "B2GP-PLYP-D3(BJ) against ωB97M-V": {"on_each_member's_sign": {"agree": 3, "disagree": 0}, "on_each_pair's_order": {"agree": 3, "disagree": 0}, "mean_difference": -0.03, "mean_absolute_difference_as_percent_of_the_mean_size": 0.8, "mean_absolute_difference_in_changes_between_members_as_percent_of_their_mean_size": 5.6}, "CCSD(T) against ωB97M-V": {"on_each_member's_sign": {"agree": 2, "disagree": 0}, "on_each_pair's_order": {"agree": 1, "disagree": 0}, "mean_difference": 0.11, "mean_absolute_difference_as_percent_of_the_mean_size": 1.0, "mean_absolute_difference_in_changes_between_members_as_percent_of_their_mean_size": 3.0}}}, {"quantity": "the adiabatic ionisation energy, in eV", "methods_and_checks": ["Single points in PySCF, in a triple-zeta basis with diffuse functions (quadruple zeta for CCSD(T)), on ωB97X-D3(BJ) structures, with a shared spin–orbit shift and, unless the value is vertical, zero-point energy. A member may never have been made. Each ion has the lowest form that any start reached. Other isomers weren't searched for, and may lie lower. The check that follows covers only the members that are marked as within it. On 34 measured adiabatic ionisation energies of main-group molecules (mostly small hydrides, halides and alkyls, and none of Ga, In, Sn or Zn), ωB97M-V is off by a mean of 0.16 eV (1.6%), which passes the limit of 3% that was set beforehand, as do its trends."], "members": [{"member": "GeH4", "note": "GeH4⁺ has 1 new H–H contact at a bonding distance (0.78 Å). So this value isn't comparable with an intact ion's.", "ωB97M-V": 10.2, "PBE0-D3(BJ)": 10.22, "r²SCAN-D4": 10.25, "B2GP-PLYP-D3(BJ)": 10.23, "CCSD(T)": 10.39}, {"member": "GeH3(NHMe)", "ωB97M-V": 8.24, "PBE0-D3(BJ)": 8.11, "r²SCAN-D4": 8.03, "B2GP-PLYP-D3(BJ)": 8.23, "CCSD(T)": 8.34}, {"member": "Ge(NHMe)4", "ωB97M-V": 7.71, "PBE0-D3(BJ)": 7.49, "r²SCAN-D4": 7.34, "B2GP-PLYP-D3(BJ)": 7.69}], "agreement": {"margin": 0.05, "all methods": {"on_each_member's_sign": {"agree": 3, "disagree": 0}, "on_each_pair's_order": {"agree": 3, "disagree": 0}}, "PBE0-D3(BJ) against ωB97M-V": {"on_each_member's_sign": {"agree": 3, "disagree": 0}, "on_each_pair's_order": {"agree": 3, "disagree": 0}, "mean_difference": -0.11, "mean_absolute_difference_as_percent_of_the_mean_size": 1.4, "mean_absolute_difference_in_changes_between_members_as_percent_of_their_mean_size": 9.6}, "r²SCAN-D4 against ωB97M-V": {"on_each_member's_sign": {"agree": 3, "disagree": 0}, "on_each_pair's_order": {"agree": 3, "disagree": 0}, "mean_difference": -0.177, "mean_absolute_difference_as_percent_of_the_mean_size": 2.4, "mean_absolute_difference_in_changes_between_members_as_percent_of_their_mean_size": 16.9}, "B2GP-PLYP-D3(BJ) against ωB97M-V": {"on_each_member's_sign": {"agree": 3, "disagree": 0}, "on_each_pair's_order": {"agree": 3, "disagree": 0}, "mean_difference": 0.0, "mean_absolute_difference_as_percent_of_the_mean_size": 0.2, "mean_absolute_difference_in_changes_between_members_as_percent_of_their_mean_size": 2.0}, "CCSD(T) against ωB97M-V": {"on_each_member's_sign": {"agree": 2, "disagree": 0}, "on_each_pair's_order": {"agree": 1, "disagree": 0}, "mean_difference": 0.145, "mean_absolute_difference_as_percent_of_the_mean_size": 1.6, "mean_absolute_difference_in_changes_between_members_as_percent_of_their_mean_size": 4.6}}}, {"quantity": "the peak of the total cross section for ionisation by electrons, in Å²", "methods_and_checks": ["The binary-encounter-Bethe (BEB) model, on PySCF's Hartree–Fock orbitals with its threshold moved to DFT's ionisation energy, or on G₀W₀'s levels from ωB97X-D3(BJ). Both have core potentials beyond Ne. On 13 measured peak cross sections of main-group molecules (etchants, CO2 and halides of Si, Ga, Ge and Sn), BEB on Hartree–Fock's levels is off by a mean of 1.54 Å² (20.6%), and it misses the limits that were set beforehand (20% in values, 50% in their differences, and 85% of those with the right sign). On those 13, BEB on G₀W₀'s levels is off by 22.7%, and misses the limits too. On 7 more (alcohols, oxides of nitrogen and C2H2), which are too few to judge, the two are off by 12.5% and 20.6%, or 16.1% and 19.5% with a rough value for SiMe4."], "members": [{"member": "GeH4", "BEB on Hartree–Fock's levels": 5.42, "BEB on G₀W₀'s levels": 5.3}, {"member": "GeH3(NHMe)", "BEB on Hartree–Fock's levels": 9.72, "BEB on G₀W₀'s levels": 10.4}, {"member": "Ge(NHMe)4", "BEB on Hartree–Fock's levels": 24.0, "BEB on G₀W₀'s levels": 26.7}], "agreement": {"BEB on G₀W₀'s levels against BEB on Hartree–Fock's levels": {"on_each_member's_sign": {"agree": 3, "disagree": 0}, "on_each_pair's_order": {"agree": 3, "disagree": 0}, "mean_difference": 1.09, "mean_absolute_difference_as_percent_of_the_mean_size": 8.9, "mean_absolute_difference_in_changes_between_members_as_percent_of_their_mean_size": 15.2}}}, {"quantity": "the mean static electronic polarisability, in Å³", "methods_and_checks": ["ωB97M-V without its VV10 term, in PySCF, with all electrons in x2c-TZVPPall and diffuse functions. The polarisability is the electronic part alone, from the dipole in small static fields. The check that follows covers only the members that are marked as within it. On 16 measured polarisabilities (of hydrides, halides, three metallocenes and OsO4), ωB97M-V is off by a mean of 0.31 Å³ (3.6%), which passes the limit of 6% that was set beforehand, as do its trends."], "members": [{"member": "GeH4", "ωB97M-V": 5.17}, {"member": "GeH3(NHMe)", "ωB97M-V": 8.18}, {"member": "Ge(NHMe)4", "ωB97M-V": 16.9}]}]}